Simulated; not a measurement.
{"formula": "La12MgSi5", "space_group": "Immm", "property": "magnetic moments under pressure", "method": {"name": "r²SCAN, from cells of slightly less and more volume with the shape and atoms relaxed, at 0 K", "program": "dft", "known_error": "In our tests of r²SCAN on three strongly magnetic metals, the net moment's fall with pressure was within 12% of the measured one in two of them, but three times too small in YFe₂, and in 29 crystals whose d ln m/d ln V was 1 or more, another meta-GGA found no magnetic order in half, and typically differed by a factor of two in the rest."}, "caution": "Some of these results are doubtful; see the notes after them.", "structure": {"cell": {"a": 10.083, "b": 10.338, "c": 10.776}, "sites": [["La", "8l", 0, 0.2014, 0.2691], ["La", "8m", 0.2951, 0, 0.1808], ["La", "8n", 0.2343, 0.3236, 0], ["Mg", "2a", 0, 0, 0], ["Si", "2c", 0.5, 0.5, 0], ["Si", "4h", 0, 0.3811, 0.5], ["Si", "4j", 0.5, 0, 0.3893]], "relaxed_in": "r²SCAN", "starting_structure": "a calculated one from the Alexandria database"}, "values": {"log_moment_slope_with_log_volume": null, "hydrostatic_bulk_modulus_GPa": 39.3}, "ground_state": {"method": "r²SCAN", "program": "dft", "energy_above_hull_meV_per_atom": 45, "magnetic_order": "ferromagnetic", "kind_of_order_is_decided_in_this_method": false}, "notes_on_the_results": {"notes": ["With 2% less and more volume (steps of 0.02 in ln V), and the shape and atoms relaxed, in the same magnetic order, the pressure changes by +0.81 and −0.76 GPa, which is a bulk modulus of 39.3 GPa. Each 1% of volume changes a by 0.37%, b by 0.27% and c by 0.36%.", "The integral of the spin density's size, which is 0.12 μB per atom, changes by −3.42% when squeezed and by +1.46% when stretched. Those make no single slope, as where the spin state changes. The squeezed side alone gives a d ln m/d ln V of 1.71 and the stretched side 0.73, and neither counts as a result.", "Its elastic constants didn't settle whether the structure is mechanically stable, and these results are for it with its symmetry kept.", "The remaining notes are on the crystal's structure and ground state.", "The magnetic order is undecided, since the lowest states are too close to rank with confidence. DFT often gives a metal weak moments that the real one lacks, so this one's may not be real."]}, "run_times": {"this_property": ["r²SCAN relaxation in a fixed cell, 8 runs (18 atoms, 192 k-points, spin-polarised): from 2.9 min to 8.8 min (both of those: 3 steps) on 16 vCPUs, summing to 49 min."]}}